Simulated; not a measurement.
{"formula": "Cu2CdSnTe2S2", "space_group": "Fmm2", "property": "point defect", "of": {"defect": "Er on Cd's site"}, "method": {"name": "HSE06 supercell at one k-point, with the atoms held where r²SCAN+rVV10 left them after a search in PBEsol, and corrected for its size, with the 4f electrons of Er held in the core, as many as Er³⁺ has", "program": "VASP 6.6.1, with our DFT code for the band gap and the permittivities, and pydefect 0.10.1 for the correction", "known_error": "This sort of defect wasn't checked systematically, but donors' levels deeper than 0.1 eV were 0.3 eV from measured ones on average, and anion vacancies' 0.5 eV; any level at which the 4f shell of Er gains or loses an electron is missing, and so is any charge that needs one; those tests had no host whose gap r²SCAN closes."}, "notes": ["Charges from +1 to −1 were calculated, in a supercell of 48 atoms whose images lie 11.0 Å apart. There, at one mean-value k-point, away from Γ, VASP relaxed eleven defect structures with PBEsol, and then, with r²SCAN+rVV10, the best at each charge that the defect held. A relaxation stops, often at its first step in the second functional, once it is predicted to gain under 4 meV more in the first or 8 meV in the second, and that gain is counted. One that runs out of steps may have up to 50 meV left. The size correction (after Kumagai and Oba) uses a static permittivity of 12.0 to 13.9 by axis, from our DFT code's perturbation theory with r²SCAN. That functional gives this crystal a direct gap of only 0.06 eV, so the permittivity is a rough one, from a coarse k-mesh that avoids the points of high symmetry.", "The 4f electrons of Er are held in the core, so any band edge, level or trapping that they would bring is left out.", "A shallow level's depth isn't the hybrid's own, since the model takes its mass and permittivity from the study in r²SCAN.", "The remaining notes are on the crystal's structure and ground state.", "r²SCAN+rVV10 puts Cu's and Ag's filled d levels too high, so such a compound's gap is typically 0.6 to 1.1 eV too narrow, and can close."], "caution": "Some of these results are doubtful; see the notes after them.", "values": {"host_band_gap_eV": 0.56, "stable_charges": [1, 0], "transition_levels": [{"charges": "+1/0", "above_valence_band_eV": 0.56, "below_conduction_band_eV": 0.0, "kind": "shallow donor"}]}, "structure": {"cell": {"a": 8.31, "b": 8.333, "c": 11.581}, "sites": [["Cu", "8b", 0.25, 0.25, 0], ["Cd", "4a", 0, 0, 0.2059], ["Sn", "4a", 0, 0, 0.7189], ["Te", "8c", 0, 0.247, 0.3694], ["S", "8d", 0.2372, 0, 0.5879]], "relaxed_in": "r²SCAN+rVV10", "starting_structure": "a calculated one from the Open Quantum Materials Database"}, "ground_state": {"method": "r²SCAN+rVV10", "program": "our DFT code", "energy_above_hull_meV_per_atom": 58, "magnetic_order": "none"}, "notes_on_the_results": {"notes": ["VASP then ran HSE06 on three of the defect's structures and on the perfect cell, with the atoms held. Those are the states that were stable in r²SCAN or might become so, and the hybrid hasn't tested any other charge. The valence-band top is the perfect cell's highest level, moved by r²SCAN's step from its k-point to the true top, and the gap of 0.6 eV is HSE06's by our DFT code. Spin–orbit coupling is left out, and may narrow that gap by up to a few tenths of an eV.", "As the Fermi level rises through the gap, the defect's charge goes from +1 to 0. (+1/0) is shallow: no deeper state of its electron was found, and a hydrogen-like model with a calculated band mass of 0.11 free-electron masses binds it by under 0.01 eV. No negative state was found to be stable in the gap (though the crossing (+1/−1) lies only 0.29 eV inside the conduction band).", "Counting from the valence-band top, the study from r²SCAN+rVV10's energies, in the same gap, has (+1/0) shallow, under 0.01 eV from the conduction-band bottom by a hydrogen-like model.", "At a charge of +1, it has 2 S at 2.60 Å and 2 Te at 3.02 Å, where Cd had 2 S at 2.58 Å and 2 Te at 2.80 Å, and lies 0.8 Å off the site.", "With so narrow a gap in r²SCAN the bands are far from parabolic, so the band mass is rough, and so is a shallow level's depth. Only the nearest neighbours are listed, so longer bonds may be left out.", "In r²SCAN+rVV10 the crystal's bands meet or nearly do, so its step to the valence-band top is rough."]}, "run_times": {"this_property": ["Our DFT code, r²SCAN single point, 2 runs (8 atoms): 5 s (4×4×4 k-mesh) and 51 s (432 k-points) on 4 vCPUs.", "Our DFT code, r²SCAN single point with band energies, 4 runs (8 atoms): from 8 s (5×5×5 k-mesh, bands at 4 k-points) to 50 s (245 k-points, bands at 183 k-points) on 4 vCPUs, summing to 96 s.", "Our DFT code, HSE06 single point with band energies, 2 runs (8 atoms, 75 k-points): 56 s (bands at 4 k-points) and 86 s (bands at 2 k-points) on 16 vCPUs.", "Our DFT code, HSE06 single point (8 atoms, 75 k-points): 65 s on 16 vCPUs (Intel Xeon).", "Our DFT code, r²SCAN DFPT permittivity and Born charges with their ground state (8 atoms, 45 k-points): 9.7 min on 4 vCPUs (Intel Xeon Platinum 8488C).", "Our DFT code, r²SCAN DFPT Γ-point phonons with their ground state (8 atoms, 45 k-points): 7.8 min on 16 vCPUs (AMD EPYC).", "pydefect, finite-size charge corrections, 12 runs: 2 to 3 s each on 4 vCPUs, summing to 25 s.", "Its runs, timed or not, include those on the perfect crystal, and the semilocal search for the defect's structures."]}}